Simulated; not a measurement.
{"formula": "Sr4GaON3", "space_group": "Pbca", "property": "refractive index and optical absorption", "method": {"name": "r²SCAN by independent particles, moved to HSE06's gap, without excitons, local fields, phonons or spin–orbit coupling", "program": "dft", "known_error": "In our tests on 54 crystals with direct gaps over 1.2 eV, it missed the refractive index measured below the gap by 3% on average, while Abbe numbers were about a quarter too high, and absorption near the edge was often only half the measured."}, "notes": ["The onsets share the error of HSE06's gap. In our tests on 150 semiconductors to which it gave 1 to 4 eV, HSE06 missed the measured gap by 0.3 eV on average, and was up to about 1 eV too narrow in ionic ones.", "The remaining notes are on the crystal's structure and ground state.", "The gap in r²SCAN is typically 20 to 30% too narrow, by our tests."], "values": {"refractive_index_at_long_wavelengths": 2.24, "electronic_permittivity": 5.02, "refractive_index_at_589_nm": 2.38, "refractive_index_at_589_nm_by_polarisation": {"along a": 2.33, "along b": 2.44, "along c": 2.37}, "birefringence_at_long_wavelengths": 0.09, "birefringence_at_589_nm": 0.109, "abbe_number": null, "onset_of_direct_absorption_at_1_per_μm_eV": 2.91, "onset_above_band_gap_eV": 0.62, "onset_of_direct_absorption_at_10_per_μm_eV": 3.39, "direct_absorption_at_589_nm_per_μm": 0, "efficiency_of_an_ideal_solar_cell_0.5_μm_thick_by_direct_absorption_percent": 7.4}, "structure": {"cell": {"a": 7.317, "b": 23.614, "c": 7.379}, "sites": [["Sr", "8c", 0.0439, 0.063, 0.1424], ["Sr", "8c", 0.0302, 0.7563, 0.7407], ["Sr", "8c", 0.1161, 0.5579, 0.8496], ["Sr", "8c", 0.2171, 0.1444, 0.5147], ["Ga", "8c", 0.2243, 0.1709, -0.0076], ["O", "8c", 0.254, 0.0259, 0.5263], ["N", "8c", 0.0702, 0.1253, 0.8468], ["N", "8c", 0.1225, 0.6277, 0.1491], ["N", "8c", 0.2217, 0.2497, 0.4987]], "relaxed_in": "r²SCAN", "starting_structure": "a measured one from the Crystallography Open Database"}, "ground_state": {"method": "r²SCAN", "program": "dft", "energy_above_hull_meV_per_atom": 65, "magnetic_order": "none"}, "notes_on_the_results": {"notes": ["Every transition is moved up by 0.60 eV, which makes the least direct gap 2.29 eV, as in HSE06. That is also its band gap.", "The transition across r²SCAN's least direct gap, at Γ, is weak: its Kane energy 2|p|²/m is 0.35 eV, as a mean over polarisations (0.49 along a, 0.00 along b and 0.56 along c). That is summed over the 4 transitions within about 0.03 eV of the lowest. The first transition at that point whose mean Kane energy is 1 eV or more lies 0.55 eV higher.", "Direct absorption that is under 1 per μm, but can still matter in a thick piece, begins at the least direct gap of 2.29 eV.", "Some polarisation reaches 1 per μm at 2.85 eV, and at 3.04 eV all of them do, a spread of 0.19 eV. By axis, it is first reached at 2.85 eV along a, 3.04 eV along b and 3.00 eV along c.", "Up to 9 eV, the mean ε₂, smoothed by 0.1 eV, has peaks of 5.8 at 4.3 eV and 5.1 at 6.2 eV.", "The mean index rises by 0.1319 from 656 to 486 nm, for an Abbe number of 10.5, which doesn't count, since the crystal absorbs at or near those wavelengths.", "Sunlight (AM1.5G) offers 9.0 mA/cm² above the band gap of 2.29 eV, of which a film 500 nm thick on a mirror, with no reflection at its front, absorbs 4.1. With only the radiative loss of a perfect absorber with that gap, a film's efficiency would be 7.4%."]}, "run_times": {"this_property": ["HSE06 single point (72 atoms, 9 k-points): 39 s on 32 vCPUs (AMD EPYC).", "r²SCAN single point with independent-particle optics (72 atoms, 16 k-points, 8-point k-mesh for the optics, 708 bands, k·p interpolation between the k-points): 2.1 min on 16 vCPUs (AMD EPYC).", "r²SCAN single point with independent-particle optics (72 atoms, 16 k-points, 1 k-point for the optics, 269 empty bands): 93 s on 16 vCPUs (AMD EPYC).", "Together these used 79 vCPU-minutes."]}}